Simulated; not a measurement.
{"material": "amorphous SiO₂/largely crystalline HfO₂ with an oxide layer of Ta, at 3.6×10¹⁴ cations/cm²", "family": "thinner and thicker dipole layers between amorphous silica and largely crystalline hafnia", "design": {"dopant": "Ta", "codopant": null, "share": 50, "cations": 4}, "added_cations_1e14_per_cm2": {"Ta": 3.63}, "method": "Learned potentials made this structure. NEP89 quenched the two films, and PET-MAD relaxed them, and then, with every mass set to 25 u, melted the middle of the stack at 5000 K, held it at 3200 K for 4.5 ps, cooled it to 1400 K in 9 ps and then to 100 K, and relaxed it. r²SCAN at 500 eV (PAW, Γ point, dipole correction) then relaxed it for up to 12 steps, towards 0.12 eV/Å. Atoms tagged 0 stayed where the potentials put them, and those tagged 2 moved as one body. The undoped stacks' and crystalline oxides' values were calculated beforehand in the DFT code, with the same PAW files. A threshold shift is the vacuum step of a blank, which is the same stack with a layer of HfO₂, less this stack's. The blank's layer has as many cations as this one. What HSE06 adds to the blank is taken from a blank with eight. No cell was tested for whether bonds still join the silica to the hafnia.", "check_against_measurements": "At this dose the method failed its check. With La, Al and Y, mean shifts from the blank were 0.165 V off, where predicting no shift gives 0.166, though the three came out in the measured order. From the stack with no layer, which wasn't the check's zero, they were 0.05 V off. The measured values were interpolated or scaled from other doses, and the other elements and quantities are unchecked at this one. Measured with Ta alone, in other stacks: about +0.1 V from a cap of unknown dose (Sato et al., VLSI Symposium 2008).", "limits": "There is no silicon channel, gate metal or fixed charge, and the layer was put at the interface by hand. The potentials have no explicit long-range electrostatics. PET-MAD's energies favour large dipoles more than r²SCAN's do, so it probably exaggerates differences between layers. The slab's free faces can set its gap. The melt's height is fixed by an assumed volume for each oxide, which the added thickness mostly repeats.", "note": "This is one small glass. Its step scatters from glass to glass by 0.6 to 1.2 V, depending on the layer, so only the mean of many is a prediction. A state's shares are as the DFT code divides it among the atoms, and another division would give other shares.", "zero_of_the_shifts": "The blank only adds HfO₂ to HfO₂, which should shift nothing, yet its vacuum step lies 0.21 ± 0.05 V from that of the stack with no layer, for an unknown cause. So the zero of these shifts is unsure by about that much, and those from the blank were mostly more negative than the measured ones.", "threshold_shift_of_all_cells_V": {"mean": -0.264, "standard_error": 0.068, "cells": 128, "mean_from_the_stack_with_no_layer": -0.051}, "r2SCAN": {"vacuum_step_hafnia_less_silica_eV": -1.573, "slab_gap_eV": 1.804, "highest_filled_state_shares": {"O": 0.94, "Si": 0.06, "Hf": 0.0, "Ta": 0.0}, "lowest_empty_state_shares": {"O": 0.36, "Si": 0.01, "Hf": 0.1, "Ta": 0.53}, "threshold_shift_V": 0.244, "largest_force_left_eV_per_angstrom": 0.088, "dopants": {"Ta": {"effective_coordination_number": 4.9, "oxygen_bond_angstrom": 1.934, "share_of_its_oxygens_on_Si": 0.37, "share_of_its_oxygens_on_Hf": 0.63}}, "Si_O_Si_bridges": 43, "oxygens_on_one_Si": 10, "O_O_bonds": 0}, "structure_from_the_learned_potentials": {"cell_angstrom": [10.5, 10.5, 28.0], "elements": "O Si O O Si O O O Si O O O Si Si O O Si O O Si Si Si O O O O O O O Si Si O O Si O Si Si O Si O O O O O O O Si O O Si O Si O Si O Si O O O Si O O O Si O O Si Si O O O O O O Hf O O Hf O Hf O Hf O O Hf O O O O O O Hf O O Hf Hf O O Hf O Hf O O O O O O Hf Hf Hf O Hf O Hf Hf O Hf O O O O Hf O O O Hf Hf O O Hf O O O Hf O O Hf O O O Hf O O O Ta O O Ta Ta O O O O O O Ta O O", "tags": "11101001111001111000000001101101110011010000100011111010011010010000101122212222121121212211212111112211211111222112112211221221122212111222122111111111111111", "positions_angstrom": [[0.752, 8.934, 12.63], [0.558, 9.124, 14.216], [5.959, 6.128, 9.163], [5.727, 4.44, 7.338], [5.806, 8.131, 11.123], [9.86, 3.636, 5.938], [4.069, 10.345, 7.677], [9.573, 9.112, 10.523], [0.434, 1.705, 11.914], [6.838, 3.788, 9.65], [5.597, 7.139, 12.497], [3.89, 1.062, 5.334], [5.192, 7.603, 6.122], [7.2, 2.212, 9.751], [3.147, 5.958, 9.266], [1.21, 7.605, 10.271], [1.546, 6.29, 9.38], [2.062, 2.992, 5.687], [9.553, 6.292, 6.096], [6.739, 4.906, 8.496], [4.602, 10.347, 6.132], [10.162, 10.208, 6.564], [0.714, 2.523, 7.875], [4.682, 3.587, 5.25], [3.867, 2.398, 7.593], [6.606, 8.778, 14.393], [2.837, 3.364, 11.192], [0.279, 1.008, 5.767], [8.705, 2.023, 9.082], [8.457, 8.616, 9.448], [3.622, 2.554, 5.973], [1.01, 4.994, 10.202], [4.516, 1.582, 12.304], [5.355, 8.493, 13.415], [6.201, 0.14, 6.299], [4.479, 6.776, 8.966], [0.028, 8.03, 11.397], [0.454, 1.421, 10.328], [4.22, 1.172, 8.619], [3.338, 1.093, 9.957], [7.399, 4.626, 5.362], [4.439, 8.884, 5.424], [8.222, 4.952, 7.809], [5.248, 6.187, 5.328], [5.844, 1.43, 9.154], [1.017, 6.368, 7.804], [5.783, 4.693, 5.746], [9.318, 7.638, 8.432], [1.92, 5.229, 12.834], [1.543, 4.308, 11.561], [5.475, 9.457, 12.087], [3.172, 1.795, 11.414], [1.113, 0.088, 14.779], [8.778, 4.847, 6.263], [7.252, 8.083, 10.433], [7.301, 9.563, 6.802], [8.658, 9.953, 6.023], [9.604, 1.166, 12.683], [1.931, 1.17, 12.299], [10.303, 7.266, 7.188], [7.414, 1.947, 11.369], [10.142, 0.188, 8.118], [4.367, 7.405, 7.493], [8.162, 1.935, 12.807], [7.586, 9.566, 8.405], [0.325, 8.695, 6.534], [10.347, 1.604, 8.886], [0.586, 2.57, 6.259], [0.375, 3.309, 12.121], [6.732, 8.081, 6.4], [9.757, 6.819, 12.02], [4.598, 7.969, 10.072], [8.796, 9.354, 20.735], [5.296, 6.631, 20.934], [1.797, 8.106, 22.32], [8.118, 8.229, 16.674], [3.538, 1.71, 22.744], [0.043, 0.269, 21.214], [5.29, 4.102, 20.738], [0.043, 5.518, 21.221], [8.342, 3.369, 13.566], [5.299, 8.105, 22.325], [5.395, 5.217, 17.156], [8.783, 5.709, 17.232], [7.044, 0.267, 21.221], [4.571, 3.75, 13.735], [7.042, 1.707, 22.749], [7.05, 0.214, 19.036], [0.046, 9.401, 22.687], [1.794, 6.631, 20.932], [10.333, 8.146, 18.202], [8.873, 4.015, 18.609], [1.793, 1.382, 20.928], [8.642, 0.297, 16.907], [8.79, 2.854, 22.325], [0.292, 6.397, 17.259], [6.945, 8.168, 18.804], [6.126, 3.026, 15.538], [1.783, 4.865, 14.75], [10.381, 5.415, 15.181], [1.791, 2.853, 22.322], [7.05, 9.401, 22.698], [3.451, 6.016, 15.32], [2.179, 7.454, 17.664], [3.546, 6.961, 22.744], [4.06, 1.112, 15.063], [1.586, 4.818, 16.935], [5.315, 3.912, 18.712], [6.959, 1.741, 17.242], [5.254, 4.937, 15.189], [0.043, 1.706, 22.745], [3.544, 5.518, 21.219], [8.795, 6.632, 20.933], [1.699, 9.317, 18.59], [1.669, 3.676, 18.587], [8.793, 1.384, 20.932], [6.904, 6.641, 17.488], [7.005, 5.39, 19.092], [3.548, 9.404, 22.696], [0.048, 6.959, 22.748], [10.391, 2.84, 18.817], [8.795, 9.465, 18.546], [5.302, 9.352, 20.739], [5.294, 1.38, 20.935], [7.238, 2.873, 18.869], [8.797, 8.105, 22.322], [7.044, 5.517, 21.222], [0.156, 5.389, 19.016], [6.174, 10.376, 16.61], [3.544, 0.268, 21.218], [7.034, 4.15, 22.699], [1.8, 9.352, 20.735], [2.076, 1.943, 17.443], [5.29, 2.855, 22.324], [8.508, 3.174, 16.644], [2.64, 9.781, 16.69], [5.436, 9.55, 18.432], [8.785, 4.104, 20.741], [7.048, 6.957, 22.75], [1.791, 4.102, 20.738], [8.587, 4.503, 15.175], [0.036, 4.149, 22.695], [3.539, 4.152, 22.696], [3.56, 10.115, 19.083], [3.213, 8.01, 16.046], [1.9, 2.879, 14.889], [4.047, 8.539, 14.376], [7.858, 9.617, 15.506], [2.276, 1.237, 15.741], [1.306, 7.953, 15.149], [0.079, 10.455, 19.068], [5.065, 2.191, 17.831], [7.084, 1.133, 13.825], [4.885, 7.973, 17.085], [7.027, 5.813, 15.217], [5.275, 2.017, 13.989], [9.454, 9.277, 14.568], [3.48, 4.64, 19.093]]}, "structure_after_r2SCAN": {"cell_angstrom": [10.5, 10.5, 28.0], "elements": "O Si O O Si O O O Si O O O Si Si O O Si O O Si Si Si O O O O O O O Si Si O O Si O Si Si O Si O O O O O O O Si O O Si O Si O Si O Si O O O Si O O O Si O O Si Si O O O O O O Hf O O Hf O Hf O Hf O O Hf O O O O O O Hf O O Hf Hf O O Hf O Hf O O O O O O Hf Hf Hf O Hf O Hf Hf O Hf O O O O Hf O O O Hf Hf O O Hf O O O Hf O O Hf O O O Hf O O O Ta O O Ta Ta O O O O O O Ta O O", "tags": "11101001111001111000000001101101110011010000100011111010011010010000101122212222121121212211212111112211211111222112112211221221122212111222122111111111111111", "positions_angstrom": [[0.913, 9.11, 12.449], [0.637, 9.383, 14.008], [5.936, 6.099, 9.182], [5.727, 4.44, 7.338], [5.863, 8.146, 11.033], [9.86, 3.636, 5.938], [4.069, 10.345, 7.677], [9.558, 9.133, 10.522], [0.573, 1.839, 11.878], [6.838, 3.779, 9.639], [5.575, 7.304, 12.512], [3.89, 1.062, 5.334], [5.192, 7.603, 6.122], [7.204, 2.204, 9.694], [3.139, 5.986, 9.289], [1.172, 7.612, 10.238], [1.536, 6.32, 9.351], [2.062, 2.992, 5.687], [9.553, 6.292, 6.096], [6.739, 4.906, 8.496], [4.602, 10.347, 6.132], [10.162, 10.208, 6.564], [0.714, 2.523, 7.875], [4.682, 3.587, 5.25], [3.867, 2.398, 7.593], [6.639, 9.065, 14.198], [2.923, 3.414, 10.959], [0.279, 1.008, 5.767], [8.712, 2.025, 9.04], [8.477, 8.615, 9.433], [3.622, 2.554, 5.973], [0.963, 4.98, 10.055], [4.682, 1.765, 12.094], [5.396, 8.81, 13.227], [6.201, 0.14, 6.299], [4.479, 6.776, 8.966], [0.054, 8.082, 11.407], [0.502, 1.494, 10.312], [4.22, 1.172, 8.619], [3.326, 1.039, 9.927], [7.399, 4.626, 5.362], [4.439, 8.884, 5.424], [8.222, 4.952, 7.809], [5.248, 6.187, 5.328], [5.841, 1.432, 9.127], [1.017, 6.368, 7.804], [5.783, 4.693, 5.746], [9.318, 7.638, 8.432], [2.17, 5.463, 12.454], [1.675, 4.391, 11.367], [5.636, 9.589, 11.816], [3.273, 1.877, 11.305], [1.145, 0.358, 14.585], [8.778, 4.847, 6.263], [7.301, 7.962, 10.374], [7.301, 9.563, 6.802], [8.658, 9.953, 6.023], [9.728, 1.348, 12.631], [2.07, 1.304, 12.262], [10.303, 7.266, 7.188], [7.448, 1.923, 11.3], [10.142, 0.188, 8.118], [4.367, 7.405, 7.493], [8.296, 2.112, 12.656], [7.586, 9.566, 8.405], [0.325, 8.695, 6.534], [10.347, 1.604, 8.886], [0.586, 2.57, 6.259], [0.56, 3.44, 12.091], [6.732, 8.081, 6.4], [9.835, 6.944, 12.185], [4.616, 7.985, 10.043], [9.018, 9.753, 20.256], [5.518, 7.03, 20.455], [2.019, 8.504, 21.841], [8.294, 8.731, 16.309], [3.76, 2.108, 22.265], [0.265, 0.668, 20.735], [5.512, 4.5, 20.259], [0.265, 5.916, 20.742], [8.419, 3.639, 13.168], [5.52, 8.503, 21.846], [5.662, 5.676, 16.598], [9.031, 6.198, 16.73], [7.266, 0.666, 20.742], [4.642, 4.08, 13.396], [7.264, 2.106, 22.27], [7.271, 0.643, 18.584], [0.268, 9.799, 22.208], [2.016, 7.029, 20.453], [10.557, 8.585, 17.728], [9.102, 4.481, 18.091], [2.015, 1.78, 20.449], [8.816, 0.76, 16.434], [9.012, 3.252, 21.846], [0.516, 6.86, 16.742], [7.136, 8.577, 18.396], [6.33, 3.502, 15.086], [2.056, 5.173, 14.384], [10.676, 5.727, 14.753], [2.013, 3.252, 21.842], [7.272, 9.799, 22.218], [3.682, 6.457, 14.893], [2.435, 7.848, 17.372], [3.768, 7.36, 22.265], [4.217, 1.534, 14.803], [1.86, 5.267, 16.515], [5.541, 4.406, 18.204], [7.182, 2.218, 16.772], [5.515, 5.44, 14.615], [0.265, 2.105, 22.266], [3.766, 5.916, 20.74], [9.017, 7.03, 20.454], [1.892, 9.735, 18.163], [1.873, 4.116, 18.145], [9.015, 1.783, 20.453], [7.145, 7.105, 17.023], [7.237, 5.828, 18.605], [3.77, 9.802, 22.217], [0.27, 7.357, 22.269], [10.595, 3.28, 18.296], [8.994, 9.892, 18.06], [5.524, 9.75, 20.26], [5.516, 1.779, 20.456], [7.469, 3.327, 18.379], [9.019, 8.503, 21.843], [7.265, 5.915, 20.743], [0.378, 5.81, 18.548], [6.33, 10.831, 16.227], [3.765, 0.666, 20.739], [7.256, 4.548, 22.22], [2.022, 9.751, 20.256], [2.272, 2.295, 17.084], [5.512, 3.254, 21.845], [8.714, 3.677, 16.13], [2.865, 10.141, 16.302], [5.654, 9.981, 18.008], [9.007, 4.502, 20.262], [7.27, 7.356, 22.271], [2.013, 4.501, 20.259], [8.851, 4.966, 14.607], [0.258, 4.548, 22.216], [3.761, 4.551, 22.217], [3.778, 10.553, 18.641], [3.424, 8.33, 15.753], [2.068, 3.194, 14.548], [4.033, 9.042, 14.04], [7.96, 10.093, 15.068], [2.395, 1.549, 15.41], [1.33, 8.234, 15.018], [0.277, 10.88, 18.599], [5.28, 2.693, 17.35], [7.303, 1.349, 13.787], [5.107, 8.366, 16.671], [7.31, 6.235, 14.675], [5.421, 2.393, 13.729], [9.519, 9.56, 14.179], [3.71, 5.102, 18.621]]}, "run_times": ["melt and quench of 2 cells with the learned potential PET-MAD, 64 runs (158 atoms): 1,997 to 5,531 s each on 4 vCPUs (AMD EPYC, Intel Xeon).", "r²SCAN relaxation, 128 runs (158 atoms): 118 to 1,079 s each on 16 vCPUs (AMD EPYC, Intel Xeon).", "HSE06 single point, 4 runs (158 atoms): 459 to 984 s each on 16 vCPUs (AMD EPYC, Intel Xeon)."]}